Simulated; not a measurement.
{"formula": "CsTiAt3", "space_group": "P6_3/mmc", "property": "refractive index and optical absorption", "method": {"name": "r²SCAN+rVV10 by independent particles, moved to HSE06's gap, without excitons, local fields, phonons or spin–orbit coupling", "program": "dft", "known_error": "We have no test on magnets, and in our tests on 54 other crystals with direct gaps over 1.2 eV, it missed the refractive index measured below the gap by 3% on average."}, "notes": ["Spin–orbit coupling, which is left out, narrows the band gap by an estimated 0.06 eV, and may move the onsets by as much.", "HSE06 can hold up moments and open a false gap in a compound that is really a metal, as many with one d electron or a mixed valence are.", "The onsets share the error of HSE06's gap. In our tests on 44 magnetic insulators of 3d metals, HSE06 missed the measured gap, mostly an edge of absorption, by 0.7 eV on average, and was usually too wide.", "The remaining notes are on the crystal's structure and ground state.", "Nearly all the compounds of At from which the hull is built are copies of like elements' compounds, so a missing competing phase is likelier than usual.", "Spin–orbit coupling, left out unless a result names it, is strong in At. In our r²SCAN tests it raised four astatides' formation energies by 0.2 eV per At atom, lowered KAtF₄'s by as much, and narrowed the astatides' gaps by up to 0.9 eV.", "Without a U, the gap in r²SCAN+rVV10 of a compound with moments on an open d shell can be several times too narrow.", "r²SCAN+rVV10 can choose the wrong magnetic order, or give one to a crystal that really has none."], "caution": "Some of these results are doubtful; see the notes after them.", "values": {"refractive_index_at_long_wavelengths": 2.08, "electronic_permittivity": 4.33, "refractive_index_at_589_nm": 2.17, "refractive_index_at_589_nm_by_polarisation": {"across c": 2.15, "along c": 2.21}, "birefringence_at_long_wavelengths": 0.053, "birefringence_at_589_nm": 0.067, "abbe_number": null, "onset_of_direct_absorption_at_1_per_μm_eV": 2.53, "onset_above_band_gap_eV": 0.26, "onset_of_direct_absorption_at_10_per_μm_eV": 3.92, "direct_absorption_at_589_nm_per_μm": 0, "efficiency_of_an_ideal_solar_cell_0.5_μm_thick_by_direct_absorption_percent": 8.1}, "structure": {"cell": {"a": 8.389, "c": 6.884}, "sites": [["Cs", "2c", "1/3", "2/3", 0.25], ["Ti", "2a", 0, 0, 0], ["At", "6h", 0.8314, 0.6628, 0.25]], "relaxed_in": "r²SCAN+rVV10", "starting_structure": "a guess, made by putting other elements into another crystal's structure, with its cell estimated from like compounds, by learned potentials and a fit to DFT's volumes"}, "ground_state": {"method": "r²SCAN+rVV10", "program": "dft", "energy_above_hull_meV_per_atom": 0, "magnetic_order": "antiferromagnetic"}, "notes_on_the_results": {"notes": ["Every transition is moved up by 1.53 eV, which makes the least direct gap 2.33 eV, as in HSE06. The band gap in HSE06 is 2.26 eV, and without phonons nothing is absorbed between the two.", "The transition across r²SCAN+rVV10's least direct gap is forbidden or nearly so: its Kane energy 2|p|²/m is under 0.01 eV. The first transition at that point whose mean Kane energy is 1 eV or more lies 2.20 eV higher.", "Some polarisation reaches 1 per μm at 2.48 eV, and at 2.58 eV all of them do, a spread of 0.10 eV. By axis, it is first reached at 2.51 eV across c and 2.58 eV along c.", "Up to 9 eV, the mean ε₂, smoothed by 0.1 eV, has peaks of 0.35 at 2.7 eV, 2.0 at 4.4 eV and 6.5 at 7.7 eV.", "The mean index rises by 0.1268 from 656 to 486 nm, for an Abbe number of 9.3, which doesn't count, since the crystal absorbs at or near those wavelengths.", "Sunlight (AM1.5G) offers 9.6 mA/cm² above the band gap of 2.26 eV, of which a film 500 nm thick on a mirror, with no reflection at its front, absorbs 4.6 by direct transitions. With only the radiative loss of a perfect absorber with that gap, a film's efficiency would be 8.1%. That is as uncertain as the absorption near the edge.", "The shift exceeds the gap that it corrects, so the strength of the absorption near the edge is uncertain. Where that absorption is strong, the index is uncertain too, even at long wavelengths. In a magnet one shift for all transitions is crude, and those within an ion's own shell, which colour many such crystals, are missing. Its magnetic order, with its orbitals, has less symmetry than the given structure, and so adds to any difference between polarisations. Domains, or warmth, would average that part out. If p, d or f levels of At form a band edge, spin–orbit coupling mixes them, which can brighten a weak or forbidden transition, though not one that parity forbids, and can shrink the spread between polarisations.", "The order of its spins splits polarisations that the given structure makes alike, so the spread of the onsets is unsure, and the birefringence may owe something to that order.", "The remaining notes are on the crystal's structure and ground state.", "A non-collinear magnetic order, of which none was calculated, is likely to be lower.", "In its magnetic order, a distortion shifts atoms by up to 0.02 Å, which is averaged out in the structure that is given.", "The ground state's band edges weren't searched for again with spin–orbit coupling, so its gap with that may be too wide."]}, "run_times": {"this_property": ["HSE06 single point with band energies (20 atoms, 8 k-points, bands at 4 k-points, spin-polarised): 3.3 min on 32 vCPUs (Intel Xeon).", "r²SCAN+rVV10 single point with independent-particle optics, 2 runs (20 atoms, 48 k-points, spin-polarised): 2.0 min (1 k-point for the optics, 56 empty bands) and 87 min (159 empty bands, k·p interpolation between the k-points) on 16 vCPUs (Intel Xeon).", "Together these used 25 vCPU-hours."]}}